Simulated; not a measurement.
{"series": "On amorphous AlOF, one Al atom takes one NMe₂ after another", "what_changes": "their number", "about": "These values are gathered from the members' own records, and the series may have further members that aren't given here. A pair of members is compared in the methods that have both. The methods disagree on it if two put it in opposite orders, each by more than any stated margin, and it's otherwise too close to tell if one is within that margin. Signs are counted likewise. A percentage is null where the mean size is within the margin. Agreement between methods doesn't show that they're right.", "quantities": [{"quantity": "the energy to take up the last ligand from its acid, in eV", "methods_and_checks": ["A model of a step in thermal atomic layer etching. Materials and reagents are varied systematically, so this pair needn't be a known or workable etch. Each value is the energy of its equation's right side less the left, so a large positive one is a very unfavourable step. What isn't in square brackets is a gas. Each gas is the one written molecule, though some would condense or form dimers, as those of Al and Ga do strongly. Plane-wave PAW DFT, with no zero-point terms. Learned potentials proposed the structures, r²SCAN+rVV10 converged them, and any other method is a single point on those. RPBE has no dispersion term, so can put a state that dispersion binds, as it does a large adsorbed molecule, far too high. This sort missed our check against the temperatures at which chlorosilanes and TiCl₄ begin to etch fluoride powders, which tests only an order. Over 17 cases, the energy of an atom's whole removal from one flat face in r²SCAN+rVV10 put 28 of 38 like pairs (74%) in the measured order, where the mark was 75% and chance gives 50%. Those cases rest on seven slabs, and no other ligand or sort of surface was tested. With two or more ligands on the atom, one search alone can miss a far lower form. "], "members": [{"member": "1", "note": "[surface] + HNMe₂ → [Al with 1 NMe₂] + HF. It starts from a rebuilt surface, 0.21 eV below the prepared one in r²SCAN+rVV10, in which the Al atom has 4 F and 2 O as neighbours. An O and an F have also traded sites about 5 Å from that atom, which gives 0.05 eV of that gain. NMe₂ is dimethylamide. Its own record lists a doubt.", "r²SCAN+rVV10": 0.73, "HSE06-D3(BJ)": 0.6, "rev-vdW-DF2": 0.69, "RPBE": 1.29, "ωB97M-V": 0.63}, {"member": "2", "note": "[Al with 1 NMe₂] + HNMe₂ → [Al with 2 NMe₂] + HF. It starts from a rebuilt surface, 0.21 eV below the prepared one in r²SCAN+rVV10, in which the Al atom has 4 F and 2 O as neighbours. An O and an F have also traded sites about 5 Å from that atom, which gives 0.05 eV of that gain. With 2 NMe₂, 1 of the surface's own O has changed site. That state's energy includes this, on which the methods can differ much. NMe₂ is dimethylamide. Its own record lists a doubt.", "r²SCAN+rVV10": 1.05, "HSE06-D3(BJ)": 0.96, "rev-vdW-DF2": 0.89, "RPBE": 1.36, "ωB97M-V": 0.96}, {"member": "3", "note": "[Al with 2 NMe₂] + HNMe₂ → [Al with 3 NMe₂] + HF. It starts from a rebuilt surface, 0.21 eV below the prepared one in r²SCAN+rVV10, in which the Al atom has 4 F and 2 O as neighbours. An O and an F have also traded sites about 5 Å from that atom, which gives 0.05 eV of that gain. With 2 NMe₂, 1 of the surface's own O has changed site. That state's energy includes this, on which the methods can differ much. With 3 NMe₂, 1 of the surface's own O has changed site. That state's energy includes this, on which the methods can differ much. With 3 NMe₂, the Al atom has moved 4.8 Å from its place in the rebuilt surface, and is already partly removed. NMe₂ is dimethylamide. By a learned potential, the surface with 3 NMe₂ on its Al atom and 3 F fewer is metastable by about 1.9 eV. Its own record lists a doubt.", "r²SCAN+rVV10": 2.93, "HSE06-D3(BJ)": 2.72, "rev-vdW-DF2": 2.84, "RPBE": 2.76, "ωB97M-V": 2.9}], "agreement": {"margin": 0.03, "all methods but RPBE": {"on_each_member's_sign": {"agree": 3, "disagree": 0}, "on_each_pair's_order": {"agree": 3, "disagree": 0}}, "all methods": {"on_each_member's_sign": {"agree": 3, "disagree": 0}, "on_each_pair's_order": {"agree": 3, "disagree": 0}}, "HSE06-D3(BJ) against r²SCAN+rVV10": {"on_each_member's_sign": {"agree": 3, "disagree": 0}, "on_each_pair's_order": {"agree": 3, "disagree": 0}, "mean_difference": -0.143, "mean_absolute_difference_as_percent_of_the_mean_size": 9.1, "mean_absolute_difference_in_changes_between_members_as_percent_of_their_mean_size": 5.5}, "rev-vdW-DF2 against r²SCAN+rVV10": {"on_each_member's_sign": {"agree": 3, "disagree": 0}, "on_each_pair's_order": {"agree": 3, "disagree": 0}, "mean_difference": -0.0967, "mean_absolute_difference_as_percent_of_the_mean_size": 6.2, "mean_absolute_difference_in_changes_between_members_as_percent_of_their_mean_size": 5.5}, "ωB97M-V against r²SCAN+rVV10": {"on_each_member's_sign": {"agree": 3, "disagree": 0}, "on_each_pair's_order": {"agree": 3, "disagree": 0}, "mean_difference": -0.0733, "mean_absolute_difference_as_percent_of_the_mean_size": 4.7, "mean_absolute_difference_in_changes_between_members_as_percent_of_their_mean_size": 3.2}, "RPBE against r²SCAN+rVV10": {"on_each_member's_sign": {"agree": 3, "disagree": 0}, "on_each_pair's_order": {"agree": 3, "disagree": 0}, "mean_difference": 0.233, "mean_absolute_difference_as_percent_of_the_mean_size": 22.1, "mean_absolute_difference_in_changes_between_members_as_percent_of_their_mean_size": 33.2}}}, {"quantity": "the energy for the atom to leave with its ligands, in eV", "methods_and_checks": ["A model of a step in thermal atomic layer etching. Materials and reagents are varied systematically, so this pair needn't be a known or workable etch. Each value is the energy of its equation's right side less the left, so a large positive one is a very unfavourable step. What isn't in square brackets is a gas. Each gas is the one written molecule, though some would condense or form dimers, as those of Al and Ga do strongly. Plane-wave PAW DFT, with no zero-point terms. Learned potentials proposed the structures, r²SCAN+rVV10 converged them, and any other method is a single point on those. RPBE has no dispersion term, so can put a state that dispersion binds, as it does a large adsorbed molecule, far too high. This sort missed our check against the temperatures at which chlorosilanes and TiCl₄ begin to etch fluoride powders, which tests only an order. Over 17 cases, the energy of an atom's whole removal from one flat face in r²SCAN+rVV10 put 28 of 38 like pairs (74%) in the measured order, where the mark was 75% and chance gives 50%. Those cases rest on seven slabs, and no other ligand or sort of surface was tested. With two or more ligands on the atom, one search alone can miss a far lower form. "], "members": [{"member": "1", "note": "[Al with 1 NMe₂] → [vacancy] + AlF₂(NMe₂). It starts from a rebuilt surface, 0.21 eV below the prepared one in r²SCAN+rVV10, in which the Al atom has 4 F and 2 O as neighbours. An O and an F have also traded sites about 5 Å from that atom, which gives 0.05 eV of that gain. Around the vacancy, 1 of the surface's own O has changed site. That state's energy includes this, on which the methods can differ much. In r²SCAN+rVV10 the vacancy can heal by 0.8 eV. Its own record lists a doubt.", "r²SCAN+rVV10": 5.73, "HSE06-D3(BJ)": 5.47, "rev-vdW-DF2": 4.75, "RPBE": 2.43, "ωB97M-V": 5.65}, {"member": "2", "note": "[Al with 2 NMe₂] → [vacancy] + AlF(NMe₂)₂. It starts from a rebuilt surface, 0.21 eV below the prepared one in r²SCAN+rVV10, in which the Al atom has 4 F and 2 O as neighbours. An O and an F have also traded sites about 5 Å from that atom, which gives 0.05 eV of that gain. With 2 NMe₂, 1 of the surface's own O has changed site. That state's energy includes this, on which the methods can differ much. Around the vacancy, 1 of the surface's own O has changed site. That state's energy includes this, on which the methods can differ much. In r²SCAN+rVV10 the vacancy can heal by 0.8 eV. Its own record lists a doubt.", "r²SCAN+rVV10": 5.8, "HSE06-D3(BJ)": 5.56, "rev-vdW-DF2": 4.92, "RPBE": 2.25, "ωB97M-V": 5.78}, {"member": "3", "note": "[Al with 3 NMe₂] → [vacancy] + Al(NMe₂)₃. It starts from a rebuilt surface, 0.21 eV below the prepared one in r²SCAN+rVV10, in which the Al atom has 4 F and 2 O as neighbours. An O and an F have also traded sites about 5 Å from that atom, which gives 0.05 eV of that gain. With 3 NMe₂, 1 of the surface's own O has changed site. That state's energy includes this, on which the methods can differ much. With 3 NMe₂, the Al atom has moved 4.8 Å from its place in the rebuilt surface, and is already partly removed. Around the vacancy, 1 of the surface's own O has changed site. That state's energy includes this, on which the methods can differ much. By a learned potential, the surface with 3 NMe₂ on its Al atom and 3 F fewer is metastable by about 1.9 eV. In r²SCAN+rVV10 the vacancy can heal by 0.8 eV. Its own record lists a doubt.", "r²SCAN+rVV10": 4.03, "HSE06-D3(BJ)": 3.94, "rev-vdW-DF2": 3.19, "RPBE": 0.77, "ωB97M-V": 4.01}], "agreement": {"margin": 0.03, "all methods but RPBE": {"on_each_member's_sign": {"agree": 3, "disagree": 0}, "on_each_pair's_order": {"agree": 3, "disagree": 0}}, "all methods": {"on_each_member's_sign": {"agree": 3, "disagree": 0}, "on_each_pair's_order": {"agree": 2, "disagree": 1}}, "HSE06-D3(BJ) against r²SCAN+rVV10": {"on_each_member's_sign": {"agree": 3, "disagree": 0}, "on_each_pair's_order": {"agree": 3, "disagree": 0}, "mean_difference": -0.197, "mean_absolute_difference_as_percent_of_the_mean_size": 3.8, "mean_absolute_difference_in_changes_between_members_as_percent_of_their_mean_size": 9.6}, "rev-vdW-DF2 against r²SCAN+rVV10": {"on_each_member's_sign": {"agree": 3, "disagree": 0}, "on_each_pair's_order": {"agree": 3, "disagree": 0}, "mean_difference": -0.9, "mean_absolute_difference_as_percent_of_the_mean_size": 17.4, "mean_absolute_difference_in_changes_between_members_as_percent_of_their_mean_size": 7.9}, "ωB97M-V against r²SCAN+rVV10": {"on_each_member's_sign": {"agree": 3, "disagree": 0}, "on_each_pair's_order": {"agree": 3, "disagree": 0}, "mean_difference": -0.04, "mean_absolute_difference_as_percent_of_the_mean_size": 0.8, "mean_absolute_difference_in_changes_between_members_as_percent_of_their_mean_size": 3.4}, "RPBE against r²SCAN+rVV10": {"on_each_member's_sign": {"agree": 3, "disagree": 0}, "on_each_pair's_order": {"agree": 2, "disagree": 1}, "mean_difference": -3.37, "mean_absolute_difference_as_percent_of_the_mean_size": 65.0, "mean_absolute_difference_in_changes_between_members_as_percent_of_their_mean_size": 16.4}}}, {"quantity": "the energy of the whole removal from this site, in eV", "methods_and_checks": ["A model of a step in thermal atomic layer etching. Materials and reagents are varied systematically, so this pair needn't be a known or workable etch. Each value is the energy of its equation's right side less the left, so a large positive one is a very unfavourable step. What isn't in square brackets is a gas. Each gas is the one written molecule, though some would condense or form dimers, as those of Al and Ga do strongly. Plane-wave PAW DFT, with no zero-point terms. Learned potentials proposed the structures, r²SCAN+rVV10 converged them, and any other method is a single point on those. RPBE has no dispersion term, so can put a state that dispersion binds, as it does a large adsorbed molecule, far too high. This sort missed our check against the temperatures at which chlorosilanes and TiCl₄ begin to etch fluoride powders, which tests only an order. Over 17 cases, the energy of an atom's whole removal from one flat face in r²SCAN+rVV10 put 28 of 38 like pairs (74%) in the measured order, where the mark was 75% and chance gives 50%. Those cases rest on seven slabs, and no other ligand or sort of surface was tested. With two or more ligands on the atom, one search alone can miss a far lower form. "], "members": [{"member": "1", "note": "[surface] + HNMe₂ → [vacancy] + AlF₂(NMe₂) + HF. It starts from a rebuilt surface, 0.21 eV below the prepared one in r²SCAN+rVV10, in which the Al atom has 4 F and 2 O as neighbours. An O and an F have also traded sites about 5 Å from that atom, which gives 0.05 eV of that gain. Around the vacancy, 1 of the surface's own O has changed site. That state's energy includes this, on which the methods can differ much. In r²SCAN+rVV10 the vacancy can heal by 0.8 eV. Its own record lists a doubt.", "r²SCAN+rVV10": 6.46, "HSE06-D3(BJ)": 6.07, "rev-vdW-DF2": 5.43, "RPBE": 3.72, "ωB97M-V": 6.28}, {"member": "2", "note": "[surface] + 2 HNMe₂ → [vacancy] + AlF(NMe₂)₂ + 2 HF. It starts from a rebuilt surface, 0.21 eV below the prepared one in r²SCAN+rVV10, in which the Al atom has 4 F and 2 O as neighbours. An O and an F have also traded sites about 5 Å from that atom, which gives 0.05 eV of that gain. Around the vacancy, 1 of the surface's own O has changed site. That state's energy includes this, on which the methods can differ much. In r²SCAN+rVV10 the vacancy can heal by 0.8 eV. Its own record lists a doubt.", "r²SCAN+rVV10": 7.58, "HSE06-D3(BJ)": 7.12, "rev-vdW-DF2": 6.5, "RPBE": 4.9, "ωB97M-V": 7.36}, {"member": "3", "note": "[surface] + 3 HNMe₂ → [vacancy] + Al(NMe₂)₃ + 3 HF. It starts from a rebuilt surface, 0.21 eV below the prepared one in r²SCAN+rVV10, in which the Al atom has 4 F and 2 O as neighbours. An O and an F have also traded sites about 5 Å from that atom, which gives 0.05 eV of that gain. Around the vacancy, 1 of the surface's own O has changed site. That state's energy includes this, on which the methods can differ much. In r²SCAN+rVV10 the vacancy can heal by 0.8 eV. Its own record lists a doubt.", "r²SCAN+rVV10": 8.74, "HSE06-D3(BJ)": 8.22, "rev-vdW-DF2": 7.61, "RPBE": 6.18, "ωB97M-V": 8.49}], "agreement": {"margin": 0.03, "all methods but RPBE": {"on_each_member's_sign": {"agree": 3, "disagree": 0}, "on_each_pair's_order": {"agree": 3, "disagree": 0}}, "all methods": {"on_each_member's_sign": {"agree": 3, "disagree": 0}, "on_each_pair's_order": {"agree": 3, "disagree": 0}}, "HSE06-D3(BJ) against r²SCAN+rVV10": {"on_each_member's_sign": {"agree": 3, "disagree": 0}, "on_each_pair's_order": {"agree": 3, "disagree": 0}, "mean_difference": -0.457, "mean_absolute_difference_as_percent_of_the_mean_size": 6.0, "mean_absolute_difference_in_changes_between_members_as_percent_of_their_mean_size": 5.7}, "rev-vdW-DF2 against r²SCAN+rVV10": {"on_each_member's_sign": {"agree": 3, "disagree": 0}, "on_each_pair's_order": {"agree": 3, "disagree": 0}, "mean_difference": -1.08, "mean_absolute_difference_as_percent_of_the_mean_size": 14.2, "mean_absolute_difference_in_changes_between_members_as_percent_of_their_mean_size": 4.4}, "ωB97M-V against r²SCAN+rVV10": {"on_each_member's_sign": {"agree": 3, "disagree": 0}, "on_each_pair's_order": {"agree": 3, "disagree": 0}, "mean_difference": -0.217, "mean_absolute_difference_as_percent_of_the_mean_size": 2.9, "mean_absolute_difference_in_changes_between_members_as_percent_of_their_mean_size": 3.1}, "RPBE against r²SCAN+rVV10": {"on_each_member's_sign": {"agree": 3, "disagree": 0}, "on_each_pair's_order": {"agree": 3, "disagree": 0}, "mean_difference": -2.66, "mean_absolute_difference_as_percent_of_the_mean_size": 35.0, "mean_absolute_difference_in_changes_between_members_as_percent_of_their_mean_size": 7.9}}}, {"quantity": "the energy to take up the last ligand from another reagent, in eV", "methods_and_checks": ["A model of a step in thermal atomic layer etching. Materials and reagents are varied systematically, so this pair needn't be a known or workable etch. Each value is the energy of its equation's right side less the left, so a large positive one is a very unfavourable step. What isn't in square brackets is a gas. Each gas is the one written molecule, though some would condense or form dimers, as those of Al and Ga do strongly. Plane-wave PAW DFT, with no zero-point terms. Learned potentials proposed the structures, r²SCAN+rVV10 converged them, and any other method is a single point on those. RPBE has no dispersion term, so can put a state that dispersion binds, as it does a large adsorbed molecule, far too high. This sort missed our check against the temperatures at which chlorosilanes and TiCl₄ begin to etch fluoride powders, which tests only an order. Over 17 cases, the energy of an atom's whole removal from one flat face in r²SCAN+rVV10 put 28 of 38 like pairs (74%) in the measured order, where the mark was 75% and chance gives 50%. Those cases rest on seven slabs, and no other ligand or sort of surface was tested. With two or more ligands on the atom, one search alone can miss a far lower form. "], "members": [{"member": "1", "note": "[surface] + Ga(NMe₂)₃ → [Al with 1 NMe₂] + GaF(NMe₂)₂. It starts from a rebuilt surface, 0.21 eV below the prepared one in r²SCAN+rVV10, in which the Al atom has 4 F and 2 O as neighbours. An O and an F have also traded sites about 5 Å from that atom, which gives 0.05 eV of that gain. Its own record lists a doubt.", "r²SCAN+rVV10": -0.01, "HSE06-D3(BJ)": -0.08, "rev-vdW-DF2": -0.01, "RPBE": 0.38, "ωB97M-V": -0.07}, {"member": "2", "note": "[Al with 1 NMe₂] + Ga(NMe₂)₃ → [Al with 2 NMe₂] + GaF(NMe₂)₂. It starts from a rebuilt surface, 0.21 eV below the prepared one in r²SCAN+rVV10, in which the Al atom has 4 F and 2 O as neighbours. An O and an F have also traded sites about 5 Å from that atom, which gives 0.05 eV of that gain. With 2 NMe₂, 1 of the surface's own O has changed site. That state's energy includes this, on which the methods can differ much. Its own record lists a doubt.", "r²SCAN+rVV10": 0.32, "HSE06-D3(BJ)": 0.27, "rev-vdW-DF2": 0.2, "RPBE": 0.45, "ωB97M-V": 0.26}, {"member": "3", "note": "[Al with 2 NMe₂] + Ga(NMe₂)₃ → [Al with 3 NMe₂] + GaF(NMe₂)₂. It starts from a rebuilt surface, 0.21 eV below the prepared one in r²SCAN+rVV10, in which the Al atom has 4 F and 2 O as neighbours. An O and an F have also traded sites about 5 Å from that atom, which gives 0.05 eV of that gain. With 2 NMe₂, 1 of the surface's own O has changed site. That state's energy includes this, on which the methods can differ much. With 3 NMe₂, 1 of the surface's own O has changed site. That state's energy includes this, on which the methods can differ much. With 3 NMe₂, the Al atom has moved 4.8 Å from its place in the rebuilt surface, and is already partly removed. By a learned potential, the surface with 3 NMe₂ on its Al atom and 3 F fewer is metastable by about 1.9 eV. Its own record lists a doubt.", "r²SCAN+rVV10": 2.19, "HSE06-D3(BJ)": 2.04, "rev-vdW-DF2": 2.15, "RPBE": 1.85, "ωB97M-V": 2.2}], "agreement": {"margin": 0.03, "all methods but RPBE": {"on_each_member's_sign": {"agree": 2, "disagree": 0, "too_close_to_tell": 1}, "on_each_pair's_order": {"agree": 3, "disagree": 0}}, "all methods": {"on_each_member's_sign": {"agree": 2, "disagree": 1}, "on_each_pair's_order": {"agree": 3, "disagree": 0}}, "HSE06-D3(BJ) against r²SCAN+rVV10": {"on_each_member's_sign": {"agree": 2, "disagree": 0, "too_close_to_tell": 1}, "on_each_pair's_order": {"agree": 3, "disagree": 0}, "mean_difference": -0.09, "mean_absolute_difference_as_percent_of_the_mean_size": 10.7, "mean_absolute_difference_in_changes_between_members_as_percent_of_their_mean_size": 4.5}, "rev-vdW-DF2 against r²SCAN+rVV10": {"on_each_member's_sign": {"agree": 2, "disagree": 0, "too_close_to_tell": 1}, "on_each_pair's_order": {"agree": 3, "disagree": 0}, "mean_difference": -0.0533, "mean_absolute_difference_as_percent_of_the_mean_size": 6.3, "mean_absolute_difference_in_changes_between_members_as_percent_of_their_mean_size": 5.5}, "ωB97M-V against r²SCAN+rVV10": {"on_each_member's_sign": {"agree": 2, "disagree": 0, "too_close_to_tell": 1}, "on_each_pair's_order": {"agree": 3, "disagree": 0}, "mean_difference": -0.0367, "mean_absolute_difference_as_percent_of_the_mean_size": 5.2, "mean_absolute_difference_in_changes_between_members_as_percent_of_their_mean_size": 3.2}, "RPBE against r²SCAN+rVV10": {"on_each_member's_sign": {"agree": 2, "disagree": 0, "too_close_to_tell": 1}, "on_each_pair's_order": {"agree": 3, "disagree": 0}, "mean_difference": 0.06, "mean_absolute_difference_as_percent_of_the_mean_size": 34.1, "mean_absolute_difference_in_changes_between_members_as_percent_of_their_mean_size": 33.2}}}, {"quantity": "the energy of the whole removal from this site by that reagent, in eV", "methods_and_checks": ["A model of a step in thermal atomic layer etching. Materials and reagents are varied systematically, so this pair needn't be a known or workable etch. Each value is the energy of its equation's right side less the left, so a large positive one is a very unfavourable step. What isn't in square brackets is a gas. Each gas is the one written molecule, though some would condense or form dimers, as those of Al and Ga do strongly. Plane-wave PAW DFT, with no zero-point terms. Learned potentials proposed the structures, r²SCAN+rVV10 converged them, and any other method is a single point on those. RPBE has no dispersion term, so can put a state that dispersion binds, as it does a large adsorbed molecule, far too high. This sort missed our check against the temperatures at which chlorosilanes and TiCl₄ begin to etch fluoride powders, which tests only an order. Over 17 cases, the energy of an atom's whole removal from one flat face in r²SCAN+rVV10 put 28 of 38 like pairs (74%) in the measured order, where the mark was 75% and chance gives 50%. Those cases rest on seven slabs, and no other ligand or sort of surface was tested. With two or more ligands on the atom, one search alone can miss a far lower form. "], "members": [{"member": "1", "note": "[surface] + Ga(NMe₂)₃ → [vacancy] + AlF₂(NMe₂) + GaF(NMe₂)₂. It starts from a rebuilt surface, 0.21 eV below the prepared one in r²SCAN+rVV10, in which the Al atom has 4 F and 2 O as neighbours. An O and an F have also traded sites about 5 Å from that atom, which gives 0.05 eV of that gain. Around the vacancy, 1 of the surface's own O has changed site. That state's energy includes this, on which the methods can differ much. In r²SCAN+rVV10 the vacancy can heal by 0.8 eV. Its own record lists a doubt.", "r²SCAN+rVV10": 5.72, "HSE06-D3(BJ)": 5.38, "rev-vdW-DF2": 4.74, "RPBE": 2.8, "ωB97M-V": 5.58}, {"member": "2", "note": "[surface] + 2 Ga(NMe₂)₃ → [vacancy] + AlF(NMe₂)₂ + 2 GaF(NMe₂)₂. It starts from a rebuilt surface, 0.21 eV below the prepared one in r²SCAN+rVV10, in which the Al atom has 4 F and 2 O as neighbours. An O and an F have also traded sites about 5 Å from that atom, which gives 0.05 eV of that gain. Around the vacancy, 1 of the surface's own O has changed site. That state's energy includes this, on which the methods can differ much. In r²SCAN+rVV10 the vacancy can heal by 0.8 eV. Its own record lists a doubt.", "r²SCAN+rVV10": 6.11, "HSE06-D3(BJ)": 5.75, "rev-vdW-DF2": 5.12, "RPBE": 3.07, "ωB97M-V": 5.97}, {"member": "3", "note": "[surface] + 3 Ga(NMe₂)₃ → [vacancy] + Al(NMe₂)₃ + 3 GaF(NMe₂)₂. It starts from a rebuilt surface, 0.21 eV below the prepared one in r²SCAN+rVV10, in which the Al atom has 4 F and 2 O as neighbours. An O and an F have also traded sites about 5 Å from that atom, which gives 0.05 eV of that gain. Around the vacancy, 1 of the surface's own O has changed site. That state's energy includes this, on which the methods can differ much. In r²SCAN+rVV10 the vacancy can heal by 0.8 eV. Its own record lists a doubt.", "r²SCAN+rVV10": 6.54, "HSE06-D3(BJ)": 6.17, "rev-vdW-DF2": 5.53, "RPBE": 3.45, "ωB97M-V": 6.4}], "agreement": {"margin": 0.03, "all methods but RPBE": {"on_each_member's_sign": {"agree": 3, "disagree": 0}, "on_each_pair's_order": {"agree": 3, "disagree": 0}}, "all methods": {"on_each_member's_sign": {"agree": 3, "disagree": 0}, "on_each_pair's_order": {"agree": 3, "disagree": 0}}, "HSE06-D3(BJ) against r²SCAN+rVV10": {"on_each_member's_sign": {"agree": 3, "disagree": 0}, "on_each_pair's_order": {"agree": 3, "disagree": 0}, "mean_difference": -0.357, "mean_absolute_difference_as_percent_of_the_mean_size": 5.8, "mean_absolute_difference_in_changes_between_members_as_percent_of_their_mean_size": 3.7}, "rev-vdW-DF2 against r²SCAN+rVV10": {"on_each_member's_sign": {"agree": 3, "disagree": 0}, "on_each_pair's_order": {"agree": 3, "disagree": 0}, "mean_difference": -0.993, "mean_absolute_difference_as_percent_of_the_mean_size": 16.2, "mean_absolute_difference_in_changes_between_members_as_percent_of_their_mean_size": 3.7}, "ωB97M-V against r²SCAN+rVV10": {"on_each_member's_sign": {"agree": 3, "disagree": 0}, "on_each_pair's_order": {"agree": 3, "disagree": 0}, "mean_difference": -0.14, "mean_absolute_difference_as_percent_of_the_mean_size": 2.3, "mean_absolute_difference_in_changes_between_members_as_percent_of_their_mean_size": 0.0}, "RPBE against r²SCAN+rVV10": {"on_each_member's_sign": {"agree": 3, "disagree": 0}, "on_each_pair's_order": {"agree": 3, "disagree": 0}, "mean_difference": -3.02, "mean_absolute_difference_as_percent_of_the_mean_size": 49.3, "mean_absolute_difference_in_changes_between_members_as_percent_of_their_mean_size": 20.7}}}]}